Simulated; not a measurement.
{"formula": "RbCaCrO4", "space_group": "P2_1/m", "property": "relaxed structure and formation energy", "method": {"name": "r²SCAN+U (U = 1 eV on Cr)", "program": "dft", "known_error": "On oxides and halides with a U in our tests, it missed measured formation enthalpies by 0.03 eV per atom and volumes by 1% on average. Its competing phases and elements may have used any of our builds. Put on one zero, their energies agreed within 0.13 meV per atom in nine of ten, but about one magnetic run in fifty ended in another state."}, "notes": ["A learned potential took the relaxation's first steps, and DFT finished it. No distortion of lower symmetry was looked for, except any that an order of spins or orbitals brings, so the crystal may be unstable against one.", "The hull is built from a list of measured and predicted phases of these elements, in the same method. Most of those were relaxed by a learned potential and then loosely by DFT, which in a few left the potential's cell as it was.", "The energies of the metals with a U, and of O₂, F₂ and Cl₂, each have a shift that is fitted to measured formation enthalpies.", "A label such as O1 counts that element's sites, in the structure's order.", "The formation energy is relative to bcc Rb, fcc Ca, Cr's fitted energy and O₂'s fitted energy.", "Our list of phases has no other structure of this formula, so none was compared.", "r²SCAN+U can choose the wrong magnetic order, or give one to a crystal that really has none."], "caution": "Some of these results are doubtful; see the notes after them.", "structure": {"cell": {"a": 5.756, "b": 5.77, "c": 7.525, "beta": 107.29}, "sites": [["Rb", "2e", 0.2036, 0.25, 0.4318], ["Ca", "2e", 0.2868, 0.25, 0.9556], ["Cr", "2e", 0.7407, 0.25, 0.8333], ["O", "2e", 0.9278, 0.25, 0.6971], ["O", "2e", 0.9329, 0.25, 0.0521], ["O", "4f", 0.4539, 0.5208, 0.1915]], "relaxed_in": "r²SCAN+U (U = 1 eV on Cr)", "before_relaxation": {"source": "a calculated one from the Alexandria database", "space_group": "P2_1/m", "cell": {"a": 5.857, "b": 5.974, "c": 7.56, "beta": 106.27}, "sites": [["Rb", "2e", 0.2222, 0.25, 0.4357], ["Ca", "2e", 0.3008, 0.25, 0.957], ["Cr", "2e", 0.7605, 0.25, 0.8433], ["O", "2e", 0.9268, 0.25, 0.6901], ["O", "2e", 0.9394, 0.25, 0.0621], ["O", "4f", 0.4389, 0.5249, 0.1818]]}}, "values": {"formation_energy_eV_per_atom": -2.39, "energy_above_hull_meV_per_atom": 82, "band_gap_eV": 0.48, "gap_is_direct": false, "least_direct_gap_eV": 0.51, "density_g_per_cm3": 3.36, "volume_Å3_per_atom": 17.04, "magnetic_order": "ferromagnetic", "kind_of_order_is_decided_in_this_method": false, "net_moment_μB_per_formula_unit": 1.0, "dimensions_of_bonding": 3, "is_polar": false, "nearest_neighbours_Å": {"Cr–O": 1.69, "Ca–O": 2.35, "Rb–O": 2.82}, "neighbours": {"Rb": "8 O at 2.82 to 3.22 Å", "Ca": "8 O (6 at 2.35 to 2.49 and 2 at 3.14 Å) and 2 Cr at 3.00 and 3.02 Å [1 more O at 3.57 Å]", "Cr": "4 O (2 at 1.69 and 2 at 1.71 Å) [CrO₄ tetrahedron, angles 102 to 117°]", "O1": "1 Cr at 1.69 Å, 1 Ca at 2.38 Å and 3 Rb (1 at 2.90 and 2 at 3.07 Å)", "O2": "1 Cr at 1.69 Å, 3 Ca (1 at 2.36 and 2 at 3.14 Å) and 1 Rb at 2.82 Å", "O3": "1 Cr at 1.71 Å, 2 Ca at 2.35 and 2.49 Å and 2 Rb at 3.06 and 3.22 Å"}, "shortest_distances_of_other_pairs_Å": {"Rb–Cr": 3.58, "Ca–Ca": 3.72, "Rb–Ca": 3.75}, "lowest_mixture_of_other_formulas": [{"formula": "Rb2CrO4", "space_group": "Pnma", "share_of_atoms": 0.5, "formation_energy_eV_per_atom": -2.085, "structure_is_from": "the Materials Project"}, {"formula": "CaO", "space_group": "Fm-3m", "share_of_atoms": 0.191, "formation_energy_eV_per_atom": -3.293, "structure_is_from": "the Materials Project"}, {"formula": "CaCr2O4", "space_group": "Pnma", "share_of_atoms": 0.167, "formation_energy_eV_per_atom": -2.708, "structure_is_from": "the Materials Project"}, {"formula": "CaCrO4", "space_group": "I4_1/amd", "share_of_atoms": 0.143, "formation_energy_eV_per_atom": -2.456, "structure_is_from": "the Materials Project"}], "energy_above_that_mixture_meV_per_atom": 82}, "notes_on_the_results": {"notes": ["The lowest orders that were compared lie within 1 meV per magnetic atom of each other, so in this method the crystal would order only below about 10 K, if at all, unless other pairs of spins couple more strongly.", "Through its 8 O, Ca shares edges with 4 Ca and 4 Cr, and corners with 2 Ca. Through its 4 O, Cr shares edges with 4 Ca. That count leaves out Rb.", "The magnetic order is undecided, since the lowest states are too close to rank with confidence.", "The gap depends on the order: in r²SCAN+U and on the same k-points, another state, with opposed spins and no net moment, has a gap that is 0.19 eV wider.", "Occupations of the d shells' natural orbitals, out of 1 for each spin, with U = 1 eV on Cr: Cr, majority 0.97, 0.44, 0.43, 0.41, 0.37 and minority 0.40, 0.39, 0.36, 0.33, 0.27.", "The electrons with a U may settle in several states, and this is the lowest that a search found in this cell.", "The band gap is indirect, from a point near k = (0.2, 0, −0.53) to Γ. Both edges of the gap belong to the majority spin. The least direct gap within one spin lies at the zone-boundary point k = (0, 0, 0.5). Here k is in the reciprocal axes of the conventional cell.", "In our tests on oxides of tetravalent or pentavalent Cr, so narrow a gap in r²SCAN with a U was typically a quarter of HSE06's. So it may be several times too narrow, though the only one that we could set against measurement was too wide."]}, "run_times": {"relaxation_and_ground_state": ["The learned potential PET-OMat, first guess at the structure, which DFT may not use (14 atoms): 7 s on 4 vCPUs (AMD EPYC).", "r²SCAN+U single point, 8 runs (14 atoms): from 12 s (24 k-points, spin-polarised, light settings) to 64 s (80 k-points, spin-polarised, light settings) on 4 vCPUs (Intel Xeon), summing to 3.7 min.", "r²SCAN+U single point, 20 runs (spin-polarised): from 6 s (28 atoms, 40 k-points, light settings) to 34 s (28 atoms, 100 k-points) on 16 vCPUs, summing to 6.9 min.", "r²SCAN+U search for the lowest filling of the orbitals, 2 runs (14 atoms, 12 k-points, spin-polarised, light settings): 16 s to 4.0 min each on 4 vCPUs (Intel Xeon).", "r²SCAN+U relaxation (14 atoms, 80 k-points, spin-polarised, 6 steps): 41 s on 16 vCPUs (Intel Xeon).", "r²SCAN+U single point with band energies, 2 runs (14 atoms, 200 k-points, spin-polarised): 25 s (bands at 30 k-points) and 52 s (bands at 181 k-points) on 16 vCPUs (Intel Xeon).", "Together these used 2.9 vCPU-hours."]}}